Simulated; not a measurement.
{"formula": "Li4CrO4", "space_group": "Cmcm", "property": "band gap", "method": {"name": "HSE06, without phonons or spin–orbit coupling", "program": "dft", "known_error": "In our tests on 44 magnetic insulators of 3d metals, HSE06 missed the measured gap, mostly an edge of absorption, by 0.7 eV on average, and was usually too wide."}, "notes": ["The least direct gap is taken within one spin.", "HSE06's band edges were sought on its k-mesh, at points where the ground state's bands lie at or near their edges, and where its own levels pointed to a narrower gap. So a place that symmetry doesn't fix is usually taken from those bands, and is only rough.", "Excitations within a partly filled d shell can absorb light far below this gap.", "Coordinates of k are in the reciprocal axes of the conventional cell.", "The remaining notes are on the crystal's structure and ground state.", "r²SCAN+U can choose the wrong magnetic order, or give one to a crystal that really has none."], "caution": "The crystal's structure or ground state is in some doubt; see the notes after the results.", "values": {"band_gap_eV": 3.34, "gap_type": "indirect", "valence_top_at": "zone-boundary point k = (1, 0, 0)", "conduction_bottom_at": "Γ", "least_direct_gap_eV": 3.58, "least_direct_gap_at": "near k = (0, 0.33, 0)", "sizes_of_the_largest_moments_within_atomic_spheres_μB": {"Cr": 1.56}}, "structure": {"cell": {"a": 7.798, "b": 7.312, "c": 6.056}, "sites": [["Li", "8e", 0.1605, 0, 0], ["Li", "8g", 0.1476, 0.2733, 0.25], ["Cr", "4c", 0, 0.6603, 0.25], ["O", "8f", 0, 0.2039, 0.505], ["O", "8g", 0.1968, 0.5373, 0.25]], "relaxed_in": "r²SCAN+U (U = 1 eV on Cr)", "starting_structure": "a calculated one from the Materials Project"}, "ground_state": {"method": "r²SCAN+U", "program": "dft", "energy_above_hull_meV_per_atom": 17, "band_gap_eV": 1.77, "magnetic_order": "ferromagnetic", "kind_of_order_is_decided_in_this_method": false}, "notes_on_the_results": {"notes": ["Both edges belong to the majority spin.", "The remaining notes are on the crystal's structure and ground state.", "The magnetic order is undecided, since the lowest states are too close to rank with confidence.", "The gap depends on the order: in r²SCAN+U and on the same k-points, another state, with opposed spins and no net moment, has a gap that is 0.36 eV wider."]}, "run_times": {"this_property": ["HSE06 single point with band energies (18 atoms, 48 k-points, bands at 7 k-points, spin-polarised): 48 s on 16 vCPUs (Intel Xeon)."]}}